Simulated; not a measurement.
{"formula": "Lu6WO12", "space_group": "R-3", "property": "pair of antisites", "of": {"defect": "Lu and W on each other's sites", "charge": 0}, "method": {"name": "r²SCAN supercell, relaxed in a fixed cell", "program": "dft", "known_error": "It wasn't checked against measurement; in our tests larger cells changed it by up to 0.52 eV, and may change it by more where the two atoms aren't neighbours or leave their sites."}, "notes": ["Two nearby atoms of unlike elements, from among Lu and W, were exchanged in a supercell of 114 atoms that repeats every 11.5 Å, and all atoms were relaxed in the fixed cell.", "Only the neutral defect was calculated, though in a crystal with a gap a charged one may cost less.", "The values leave out spin–orbit coupling.", "The remaining notes are on the crystal's structure and ground state.", "In a wide-gap oxide of Ti, V, Nb, Ta, Mo or W, the gap in r²SCAN is typically 0 to 15% below the measured edge of absorption, by our tests.", "With spin–orbit coupling a gap in r²SCAN is usually too narrow, so it needn't be nearer the real one than the gap without."], "structure": {"cell": {"a": 9.601, "c": 9.118}, "sites": [["Lu", "18f", 0.0395, 0.2535, 0.6422], ["W", "3a", 0, 0, 0], ["O", "18f", 0.0301, 0.2209, 0.3981], ["O", "18f", 0.0338, 0.1836, 0.8852]], "relaxed_in": "r²SCAN", "starting_structure": "a calculated one from the Alexandria database"}, "values": {"energy_to_exchange_two_nearby_atoms_eV": 1.87}, "ground_state": {"method": "r²SCAN", "program": "dft", "energy_above_hull_meV_per_atom": 0, "magnetic_order": "none"}, "notes_on_the_results": {"notes": ["The cheapest pair is Lu–W (3.97 Å), whose exchange takes 1.87 eV.", "The mean distance to the atoms that were nearest to each site goes from 2.24 to 1.94 Å with W on Lu's site (6 O, which end at 1.88 to 2.05 Å) and from 1.93 to 2.21 Å with Lu on W's site (6 O, which end at 2.14 to 2.40 Å). The distances that shorten by 0.4 Å or more, to under 3.6 Å, are 2 O–W from 2.33 to 1.89 Å, 1 O–O from 3.13 to 2.55 Å, 1 O–O from 3.00 to 2.58 Å, 1 O–O from 3.21 to 2.81 Å, 1 O–O from 3.55 to 2.86 Å and 1 O–O from 4.14 to 3.18 Å.", "The crystal's gap in r²SCAN is 3.05 eV, and the swap leaves no level deep in it, and no free electrons or holes. Its empty levels lie down to about 0.2 eV under the conduction band.", "A learned potential (PET-OMat) gave DFT its first guesses, and found no other low minimum by pushing the atoms around this pair, leaving aside any in which it goes back. Also relaxed: Lu–W (3.54 Å), 0.10 eV higher."]}, "run_times": {"this_property": ["The learned potential PET-OMat, relaxations of a supercell with an antisite pair (114 atoms, 2 defect positions): 94 s on 16 vCPUs (AMD EPYC).", "r²SCAN relaxation in a fixed cell, 3 runs (114 atoms, 4 k-points, 6 steps): 71 to 93 s each on 16 vCPUs (Intel Xeon), summing to 4.2 min.", "r²SCAN single point, 6 runs (114 atoms): from 88 s (4 k-points, spin-polarised) to 2.3 min (12 k-points) on 16 vCPUs (Intel Xeon), summing to 11 min.", "r²SCAN single point, 2 runs (19 atoms): 17 s (24 k-points) and 37 s (72 k-points) on 4 vCPUs (Intel Xeon).", "Together these used 4.5 vCPU-hours.", "Its runs, timed or not, include those on the perfect crystal."]}}